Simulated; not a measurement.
{"formula": "Ba3Pt4Zn4", "space_group": "I-43m", "property": "orbital make-up of the electronic states", "method": {"name": "r²SCAN, with Löwdin's projections of the states", "program": "our DFT code", "known_error": "In our tests on 61 crystals, our DFT code and VASP agreed within 0.05 eV on a centre and 1 point on a share nine times in ten, but another choice of orbitals often changes a share by 10 to 60% of itself, and typically moves a centre by 0.1 eV, or by 0.3 for an early metal's d and 0.7 for a metal's p."}, "notes": ["Our DFT code projects the states on free atoms' orbitals, made orthogonal by Löwdin's method, and our own script averages over energy, so counts and shares are approximate.", "A shell's centre is the mean energy of the middle 80% of its filled states, over all its element's atoms, and its marks are the means around their 10% and 90% points. Its count includes its share of the bonds, so a formally empty shell has one too.", "In our tests against measurement (in arXiv:1505.05245 and arXiv:2007.11150), r²SCAN put the d states of Zn and Cd 1.6 to 3.2 eV too high.", "Energies are from the Fermi level, and states are counted down to −12 eV, or −17 for Ba 5p and Zn 3d. A shell may have gaps between its marks, so its centre is a mean and needn't be a level. Weight in a distant band can pull a mark far out, and the centre too.", "Densities of states are of both spins, and are converged to about 5%, except beside narrow peaks and in dips. Those at the Fermi level are averaged over about 0.1 eV, so beside a steep edge they take in its tail.", "The empty d shell of Ba is projected on for the shares, and not for the counts.", "The d shell of Ba is wide enough to take in part of the neighbours' states, so its weight at the Fermi level can be too high.", "These states are calculated without spin–orbit coupling, which would split Ba 5p and Pt 5d."], "caution": "Some of these results are doubtful; see the notes after them.", "structure": {"cell": {"a": 7.956}, "sites": [["Ba", "6b", 0, 0.5, 0.5], ["Pt", "8c", 0.1952, 0.1952, 0.1952], ["Zn", "8c", 0.3786, 0.3786, 0.3786]], "relaxed_in": "r²SCAN", "starting_structure": "a calculated one from the Alexandria database"}, "values": {"filled_shells": {"Ba 5p": {"electrons_per_atom": 6.0, "centre_eV": -13.64, "lower_mark_eV": -14.0, "upper_mark_eV": -13.1}, "Pt 5d": {"electrons_per_atom": 9.5, "centre_eV": -2.59, "lower_mark_eV": -3.9, "upper_mark_eV": -1.9}, "Zn 3d": {"electrons_per_atom": 10.0, "centre_eV": -7.17, "lower_mark_eV": -7.6, "upper_mark_eV": -6.7}}, "states_at_the_fermi_level_per_eV_per_atom": 0.29, "mean_states_per_eV_per_atom_in_ranges_from_the_fermi_level": {"−1.5 to 0 eV": 0.35, "−0.3 to 0 eV": 0.35, "0 to 0.3 eV": 0.28, "0 to 1.5 eV": 0.41}, "shares_at_the_fermi_level_percent": {"Ba 5d": 34, "Pt 5d": 15, "Zn 3d": 1, "the rest": 50}, "states_at_the_fermi_level_per_eV_per_atom_of_its_element": {"Ba 5d": 0.36, "Pt 5d": 0.12, "Zn 3d": 0.007}}, "ground_state": {"method": "r²SCAN", "program": "our DFT code", "energy_above_hull_meV_per_atom": 36, "magnetic_order": "none"}, "notes_on_the_results": {"notes": ["Within 1.5 eV of the Fermi level the density of states, per eV and atom and averaged over about 0.1 eV, is highest (0.90) at the upper end of that range. Within 1.5 eV of the Fermi level it is lowest (0.20) at −1.10 eV.", "The rest of the states lies in shells that aren't named, such as most elements' outer s, or in no orbital, as between the atoms. At the Fermi level it is so large that the named shells are a poor description. Most metals' empty p shells aren't projected on, so their neighbours' counts and shares take in part of that weight."]}, "run_times": {"this_property": ["Our DFT code, r²SCAN single point with density of states, 2 runs (11 atoms, 7×7×7 k-mesh, 12×12×12 k-mesh for the density of states): 28 to 42 s each on 16 vCPUs.", "Of these, the runs added for the analysis of the shells (methods run: r²SCAN) used 11 vCPU-minutes.", "Of these, the runs added for the analysis of the Fermi level (methods run: r²SCAN) used 7.5 vCPU-minutes.", "A calculation may also rest on runs that weren't added for it."]}}